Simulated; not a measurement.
{"material": "amorphous SiO₂/largely crystalline HfO₂ with an oxide layer of 75% Mg and 25% Zr", "family": "dipole layers between amorphous silica and largely crystalline hafnia", "design": {"dopant": "Zr", "codopant": "Mg", "share": 75}, "added_cations_1e14_per_cm2": {"Mg": 5.44, "Zr": 1.81}, "method": "Learned potentials made this structure. NEP89 quenched the two films, and PET-MAD relaxed them, and then, with every mass set to 25 u, melted the middle of the stack at 5000 K, held it at 3200 K for 4.5 ps, cooled it to 1400 K in 9 ps and then to 100 K, and relaxed it. r²SCAN at 500 eV (PAW, Γ point, dipole correction) then relaxed it for up to 12 steps, towards 0.12 eV/Å. Atoms tagged 0 stayed where the potentials put them, and those tagged 2 moved as one body. The undoped stacks' and crystalline oxides' values were calculated beforehand in the DFT code, with the same PAW files. A threshold shift is the vacuum step of a blank, which is the same stack with a layer of HfO₂, less this stack's.", "check_against_measurements": "This method missed its check: for six elements, differences between mean shifts were 0.32 V off, where 0.25 was allowed and predicting no change gives 0.44. That supports a large change's direction, and not its size. The other quantities are unchecked. No measured shift was compared for Zr.", "limits": "There is no silicon channel, gate metal or fixed charge, and the layer was put at the interface by hand. The potentials have no explicit long-range electrostatics. PET-MAD's energies favour large dipoles more than r²SCAN's do, so it probably exaggerates differences between layers. The slab's free faces can set its gap. The melt's height is fixed by an assumed volume for each oxide, which the added thickness mostly repeats.", "note": "This is one small glass. Its step scatters from glass to glass by 0.6 to 1.2 V, depending on the layer, so only the mean of many is a prediction. A state's shares are as the DFT code divides it among the atoms, and another division would give other shares.", "zero_of_the_shifts": "The blank only adds HfO₂ to HfO₂, which should shift nothing, yet its vacuum step lies 0.26 ± 0.05 V from that of the stack with no layer, for an unknown cause. So the zero of these shifts is unsure by about that much, and those from the blank were mostly more negative than the measured ones. This layer's mean shift is negative from the blank and positive from the stack with no layer, so the calculation doesn't show which way it moves a threshold.", "threshold_shift_of_all_cells_V": {"mean": -0.155, "standard_error": 0.074, "cells": 128, "mean_from_the_stack_with_no_layer": 0.11}, "r2SCAN": {"vacuum_step_hafnia_less_silica_eV": -0.843, "slab_gap_eV": 4.462, "highest_filled_state_shares": {"Si": 0.0, "O": 0.95, "Hf": 0.02, "Mg": 0.02, "Zr": 0.01}, "lowest_empty_state_shares": {"Si": 0.06, "O": 0.55, "Hf": 0.11, "Mg": 0.14, "Zr": 0.14}, "threshold_shift_V": -0.774, "largest_force_left_eV_per_angstrom": 0.093, "dopants": {"Mg": {"effective_coordination_number": 3.92, "oxygen_bond_angstrom": 2.021, "share_of_its_oxygens_on_Si": 0.56, "share_of_its_oxygens_on_Hf": 0.5}, "Zr": {"effective_coordination_number": 4.81, "oxygen_bond_angstrom": 2.035, "share_of_its_oxygens_on_Si": 0.1, "share_of_its_oxygens_on_Hf": 0.9}}, "Si_O_Si_bridges": 43, "oxygens_on_one_Si": 10, "O_O_bonds": 0}, "structure_from_the_learned_potentials": {"cell_angstrom": [10.5, 10.5, 28.0], "elements": "Si O Si O O O O O O Si O O O O Si Si O Si O Si O O O O Si O Si Si O O Si O O Si Si Si O O O Si O Si O O O Si Si Si Si O O O O O O O O O O O Si Si O O Si O O Si O O O O Hf O O O O O O O O O O O Hf Hf Hf O Hf O O O O O Hf Hf O O Hf O Hf O O O Hf O O O O Hf Hf O O Hf O O O O Hf Hf O O Hf Hf O O Hf O O Hf O O O Hf Hf O O O Hf O Hf O Hf O Mg O Mg Mg O O Mg O Zr O Zr O O O O Mg Mg O", "tags": "111010101100101011100001100001100000100110101101111001101110001000011100111121222112111212221112212122221211222122212111211211122111122112212222111111111111111111", "positions_angstrom": [[6.414, 9.464, 10.627], [10.295, 0.969, 10.103], [3.754, 9.52, 11.38], [9.895, 1.526, 6.004], [6.079, 3.066, 12.134], [2.95, 8.216, 5.282], [4.069, 8.245, 12.345], [3.954, 6.67, 8.707], [7.712, 3.551, 15.23], [9.92, 0.942, 11.718], [7.539, 0.433, 5.236], [5.524, 9.154, 5.207], [1.39, 7.324, 11.588], [8.316, 4.594, 7.648], [6.015, 9.196, 15.386], [4.426, 3.384, 8.53], [0.694, 1.756, 12.425], [7.241, 4.32, 8.836], [2.029, 2.19, 10.277], [0.412, 2.685, 6.547], [1.203, 8.597, 7.193], [1.874, 0.763, 8.172], [1.94, 2.366, 6.131], [7.342, 5.54, 9.928], [8.263, 5.594, 11.261], [10.326, 4.081, 5.982], [7.068, 9.426, 5.677], [8.041, 10.284, 8.277], [0.317, 2.795, 8.176], [5.768, 8.294, 9.668], [2.216, 1.682, 11.814], [9.375, 7.399, 7.228], [2.1, 6.208, 6.776], [9.219, 7.242, 5.61], [4.06, 9.236, 5.937], [2.875, 1.327, 6.982], [2.63, 0.07, 11.968], [3.12, 4.274, 8.202], [8.546, 5.795, 5.285], [7.547, 2.867, 11.427], [7.065, 8.821, 11.906], [1.636, 7.568, 6.004], [7.523, 6.21, 12.552], [5.764, 4.244, 8.177], [7.484, 3.009, 9.804], [4.533, 3.615, 11.732], [8.265, 1.59, 6.113], [4.321, 8.221, 8.93], [0.556, 6.836, 10.326], [4.504, 3.241, 10.142], [7.537, 10.258, 9.783], [0.289, 7.352, 5.077], [3.415, 0.221, 5.938], [9.732, 6.087, 10.875], [3.262, 8.968, 9.917], [9.588, 9.929, 7.941], [8.521, 4.093, 11.937], [5.128, 10.382, 11.083], [6.333, 8.068, 14.353], [7.849, 1.303, 7.691], [10.303, 8.498, 7.991], [2.657, 5.803, 8.251], [1.446, 5.927, 9.328], [7.112, 9.356, 7.309], [8.732, 4.411, 6.104], [4.313, 8.902, 7.488], [8.168, 8.371, 5.076], [0.951, 1.666, 9.179], [10.425, 5.375, 14.604], [10.499, 8.129, 9.53], [4.19, 2.051, 7.627], [7.878, 3.098, 5.611], [4.225, 10.002, 17.601], [5.839, 5.892, 17.313], [0.816, 5.973, 19.31], [4.389, 8.494, 18.951], [0.767, 4.296, 22.923], [4.26, 0.734, 19.247], [4.269, 4.296, 22.923], [0.768, 9.545, 22.924], [9.52, 1.887, 20.914], [7.868, 6.001, 19.018], [2.586, 5.986, 17.304], [7.768, 9.544, 22.923], [7.857, 10.034, 17.609], [0.135, 7.334, 15.332], [6.096, 7.293, 18.752], [4.27, 9.544, 22.923], [2.55, 7.384, 18.773], [6.019, 9.862, 21.104], [6.017, 1.889, 20.914], [9.52, 9.861, 21.103], [0.789, 8.542, 18.905], [6.046, 0.792, 17.297], [0.851, 4.713, 17.67], [2.518, 8.394, 22.494], [4.265, 7.104, 22.861], [1.868, 7.463, 14.189], [9.52, 3.145, 22.496], [8.407, 1.583, 11.91], [4.269, 5.729, 21.393], [7.771, 4.295, 22.924], [7.771, 7.103, 22.864], [4.27, 1.855, 22.87], [9.544, 7.386, 18.747], [2.518, 4.614, 21.105], [2.528, 0.689, 17.302], [4.241, 3.259, 19.12], [9.52, 4.609, 21.101], [6.019, 3.144, 22.497], [9.52, 8.394, 22.495], [7.764, 0.749, 19.259], [0.769, 7.103, 22.868], [4.27, 0.482, 21.398], [2.513, 7.14, 20.91], [6.159, 8.742, 17.005], [0.77, 1.854, 22.869], [2.656, 8.698, 17.168], [7.545, 4.602, 17.149], [0.727, 9.991, 17.428], [2.521, 1.892, 20.915], [4.252, 5.99, 19.291], [9.492, 2.248, 18.789], [2.519, 3.146, 22.498], [0.775, 3.272, 19.123], [0.757, 0.772, 19.218], [2.452, 2.081, 18.799], [6.02, 4.612, 21.105], [6.02, 7.138, 20.912], [5.964, 2.139, 18.829], [10.34, 6.428, 17.134], [9.49, 0.841, 17.299], [7.642, 3.248, 18.833], [7.77, 0.479, 21.396], [0.768, 5.731, 21.394], [7.201, 10.366, 15.199], [9.545, 3.824, 17.357], [7.769, 1.853, 22.866], [0.77, 0.482, 21.397], [9.418, 8.772, 17.135], [7.771, 5.729, 21.394], [9.522, 7.137, 20.912], [6.019, 8.394, 22.494], [2.52, 9.866, 21.106], [5.912, 7.373, 12.627], [3.401, 2.604, 12.435], [6.673, 1.92, 15.669], [2.883, 6.615, 12.642], [4.482, 9.789, 15.431], [7.744, 8.55, 19.007], [0.518, 8.562, 12.839], [2.482, 3.478, 17.231], [4.185, 4.674, 17.685], [4.231, 5.141, 12.181], [8.548, 5.166, 14.247], [9.8, 10.01, 12.408], [5.778, 3.348, 17.007], [9.451, 7.829, 13.906], [0.829, 9.414, 15.488], [8.153, 9.205, 13.479], [2.714, 8.922, 15.161], [8.068, 6.075, 15.867]]}, "structure_after_r2SCAN": {"cell_angstrom": [10.5, 10.5, 28.0], "elements": "Si O Si O O O O O O Si O O O O Si Si O Si O Si O O O O Si O Si Si O O Si O O Si Si Si O O O Si O Si O O O Si Si Si Si O O O O O O O O O O O Si Si O O Si O O Si O O O O Hf O O O O O O O O O O O Hf Hf Hf O Hf O O O O O Hf Hf O O Hf O Hf O O O Hf O O O O Hf Hf O O Hf O O O O Hf Hf O O Hf Hf O O Hf O O Hf O O O Hf Hf O O O Hf O Hf O Hf O Mg O Mg Mg O O Mg O Zr O Zr O O O O Mg Mg O", "tags": "111010101100101011100001100001100000100110101101111001101110001000011100111121222112111212221112212122221211222122212111211211122111122112212222111111111111111111", "positions_angstrom": [[6.531, 9.277, 10.617], [10.334, 0.957, 10.086], [3.88, 9.458, 11.469], [9.895, 1.526, 6.004], [6.222, 2.998, 12.077], [2.95, 8.216, 5.282], [4.108, 8.19, 12.477], [3.954, 6.67, 8.707], [8.288, 3.045, 15.026], [10.001, 0.86, 11.698], [7.539, 0.433, 5.236], [5.524, 9.154, 5.207], [1.497, 7.431, 11.67], [8.316, 4.594, 7.648], [6.552, 8.692, 15.218], [4.426, 3.384, 8.53], [0.778, 1.669, 12.419], [7.248, 4.272, 8.817], [2.07, 2.187, 10.273], [0.412, 2.685, 6.547], [1.203, 8.597, 7.193], [1.874, 0.763, 8.172], [1.94, 2.366, 6.131], [7.431, 5.464, 9.927], [8.456, 5.458, 11.183], [10.326, 4.081, 5.982], [7.068, 9.426, 5.677], [8.041, 10.284, 8.277], [0.317, 2.795, 8.176], [5.837, 8.223, 9.579], [2.306, 1.673, 11.804], [9.375, 7.399, 7.228], [2.1, 6.208, 6.776], [9.219, 7.242, 5.61], [4.06, 9.236, 5.937], [2.875, 1.327, 6.982], [2.782, 0.079, 11.977], [3.12, 4.274, 8.202], [8.546, 5.795, 5.285], [7.654, 2.739, 11.313], [7.212, 8.428, 11.759], [1.636, 7.568, 6.004], [7.745, 5.902, 12.547], [5.764, 4.244, 8.177], [7.469, 2.91, 9.709], [4.687, 3.563, 11.693], [8.265, 1.59, 6.113], [4.362, 8.205, 8.92], [0.66, 6.939, 10.401], [4.56, 3.176, 10.122], [7.586, 10.188, 9.798], [0.289, 7.352, 5.077], [3.415, 0.221, 5.938], [9.869, 6.084, 10.855], [3.387, 8.948, 9.989], [9.588, 9.929, 7.941], [8.768, 3.898, 11.674], [5.318, 10.21, 11.216], [6.628, 7.506, 14.213], [7.849, 1.303, 7.691], [10.303, 8.498, 7.991], [2.657, 5.803, 8.251], [1.534, 5.988, 9.403], [7.112, 9.356, 7.309], [8.732, 4.411, 6.104], [4.313, 8.902, 7.488], [8.168, 8.371, 5.076], [0.976, 1.677, 9.18], [10.764, 4.965, 14.019], [10.556, 8.163, 9.533], [4.19, 2.051, 7.627], [7.878, 3.098, 5.611], [4.862, 9.468, 17.406], [6.547, 5.342, 17.119], [1.5, 5.436, 19.096], [5.056, 7.937, 18.723], [1.48, 3.741, 22.703], [4.961, 0.195, 19.036], [4.981, 3.741, 22.703], [1.481, 8.99, 22.704], [10.233, 1.332, 20.694], [8.582, 5.435, 18.796], [3.296, 5.427, 17.139], [8.481, 8.989, 22.703], [8.554, 9.466, 17.382], [0.587, 6.691, 15.043], [6.778, 6.748, 18.536], [4.982, 8.99, 22.703], [3.226, 6.844, 18.556], [6.732, 9.307, 20.884], [6.73, 1.334, 20.694], [10.232, 9.306, 20.883], [1.468, 8.002, 18.662], [6.755, 0.239, 17.097], [1.566, 4.146, 17.492], [3.23, 7.839, 22.274], [4.978, 6.549, 22.641], [2.451, 6.68, 14.317], [10.232, 2.59, 22.276], [8.465, 1.457, 11.875], [4.982, 5.174, 21.173], [8.484, 3.74, 22.704], [8.484, 6.548, 22.644], [4.983, 1.3, 22.651], [10.266, 6.827, 18.502], [3.231, 4.059, 20.885], [3.209, 0.17, 17.094], [4.941, 2.715, 18.929], [10.232, 4.054, 20.881], [6.732, 2.589, 22.277], [10.232, 7.839, 22.275], [8.487, 0.178, 19.033], [1.482, 6.548, 22.648], [4.983, -0.072, 21.178], [3.226, 6.585, 20.69], [6.807, 8.214, 16.803], [1.482, 1.299, 22.649], [3.277, 8.173, 16.942], [8.264, 4.054, 17.001], [1.425, 9.444, 17.122], [3.233, 1.337, 20.696], [4.975, 5.447, 19.086], [10.206, 1.665, 18.562], [3.232, 2.591, 22.278], [1.474, 2.719, 18.938], [1.437, 0.211, 18.959], [3.149, 1.538, 18.59], [6.733, 4.057, 20.886], [6.732, 6.583, 20.692], [6.665, 1.587, 18.624], [11.055, 5.829, 16.888], [10.163, 0.284, 17.041], [8.358, 2.684, 18.638], [8.483, -0.076, 21.176], [1.481, 5.176, 21.174], [7.742, 9.813, 14.922], [10.262, 3.246, 17.134], [8.482, 1.298, 22.646], [1.483, -0.073, 21.177], [10.145, 8.21, 16.867], [8.484, 5.174, 21.174], [10.235, 6.582, 20.692], [6.732, 7.84, 22.274], [3.233, 9.311, 20.886], [6.021, 6.94, 12.506], [3.484, 2.642, 12.399], [7.3, 1.37, 15.479], [2.997, 6.43, 12.505], [5.062, 9.357, 15.297], [8.46, 7.98, 18.751], [0.856, 8.838, 13.115], [3.185, 2.924, 17.037], [4.892, 4.124, 17.496], [4.528, 5.137, 12.082], [8.868, 4.702, 14.016], [9.932, 9.908, 12.337], [6.488, 2.798, 16.843], [9.93, 7.656, 13.829], [1.549, 9.058, 15.072], [8.47, 8.737, 13.23], [3.38, 8.298, 14.9], [8.765, 5.581, 15.72]]}, "run_times": ["melt and quench of 2 cells with the learned potential PET-MAD, 64 runs (162 atoms): 2,016 to 4,498 s each on 4 vCPUs (AMD EPYC, Intel Xeon).", "r²SCAN relaxation, 128 runs (162 atoms): 100 to 1,011 s each on 16 vCPUs (AMD EPYC, Intel Xeon).", "HSE06 single point, 4 runs (162 atoms): 415 to 846 s each on 16 vCPUs (AMD EPYC, Intel Xeon)."]}